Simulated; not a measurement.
{"formula": "RbTlMo2O8", "space_group": "P-3m1", "property": "electric field gradients and quadrupole couplings", "method": {"name": "r²SCAN", "program": "dft", "known_error": "In our tests on 74 crystals, 83 quadrupole couplings of various elements lay typically 10% from the measured ones, and within 25% four times in five, though small ones can be far off."}, "notes": ["The gradients are for atoms at rest. Vzz is the tensor's principal value of largest size. A coupling is the size of eQVzz/h, for the isotope's tabulated quadrupole moment Q (Stone, IAEA, INDC(NDS)-0833, 2021). A site's number counts its element's sites in the structure's order.", "Spin–orbit coupling is left out, which can move the gradients at and beside Tl. In our tests it moved some heavy elements' by next to nothing, and Bi's in Bi₂Se₃ by over half.", "We haven't compared a gradient at Tl with measurement, so the known error doesn't cover it.", "The remaining notes are on the crystal's structure and ground state.", "In a wide-gap oxide of Ti, V, Nb, Ta, Mo or W, the gap in r²SCAN is typically 0 to 15% below the measured edge of absorption, by our tests."], "values": {"sites": {"Rb": {"Vzz_1e21_V_per_m2": -4.81, "asymmetry": 0.0, "Vzz_axis": "along c", "isotope": "87Rb", "quadrupole_coupling_size_MHz": 15.5, "highest_NQR_line_MHz": 7.77}, "Tl": {"Vzz_1e21_V_per_m2": -6.41, "asymmetry": 0.0}, "Mo": {"Vzz_1e21_V_per_m2": 1.25, "asymmetry": 0.0, "isotope": "95Mo", "quadrupole_coupling_size_MHz": 0.664, "highest_NQR_line_MHz": 0.199}, "O1": {"Vzz_1e21_V_per_m2": 0.98, "asymmetry": 0.0, "isotope": "17O", "quadrupole_coupling_size_MHz": 0.605, "highest_NQR_line_MHz": 0.182}, "O2": {"Vzz_1e21_V_per_m2": 6.16, "asymmetry": 0.21, "isotope": "17O", "quadrupole_coupling_size_MHz": 3.81, "highest_NQR_line_MHz": 1.13}}}, "structure": {"cell": {"a": 5.929, "c": 7.673}, "sites": [["Rb", "1a", 0, 0, 0], ["Tl", "1b", 0, 0, 0.5], ["Mo", "2d", "1/3", "2/3", 0.2482], ["O", "2d", "1/3", "2/3", 0.0243], ["O", "6i", 0.1686, 0.8314, 0.3201]], "relaxed_in": "r²SCAN", "starting_structure": "a calculated one from the Alexandria database"}, "ground_state": {"method": "r²SCAN", "program": "dft", "energy_above_hull_meV_per_atom": 17, "magnetic_order": "none"}, "notes_on_the_results": {"notes": ["The remaining notes are on the crystal's structure and ground state.", "The crystal lies 17 meV per atom above another structure of this formula, one built by analogy with a form of RbYMo₂O₈, in space group Pbcn."]}, "run_times": {"this_property": ["r²SCAN single point with electric field gradients (12 atoms, 240 k-points): 12 s on 4 vCPUs (Intel Xeon)."]}}